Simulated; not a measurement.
{"formula": "Fe5RuIr6", "space_group": "Immm", "property": "electric field gradients and quadrupole couplings", "method": {"name": "r²SCAN", "program": "dft", "known_error": "These runs use the DFT code's usual PAW data, as the ground state did."}, "notes": ["The gradients are for atoms at rest. Vzz is the tensor's principal value of largest size. A coupling is the size of eQVzz/h, for the isotope's tabulated quadrupole moment Q (Stone, IAEA, INDC(NDS)-0833, 2021). A site's number counts its element's sites in the structure's order.", "Spin–orbit coupling is left out, which can move the gradients at and beside Ir. In our tests it moved some heavy elements' by next to nothing, and Bi's in Bi₂Se₃ by over half.", "The gradients are those of the magnetic state, whose order, uneven filling of the orbitals or slight distortion can give a site a gradient or an asymmetry that the structure's symmetry forbids. Where it makes a site's atoms differ, the largest is given. An NQR line leaves out the hyperfine field of that order, which would split it.", "The remaining notes are on the crystal's structure and ground state.", "r²SCAN puts the magnetic metals Cr, Fe and Co too low in energy beside many of their compounds, so one that has been made can seem unstable, most of all where that element is among its competing phases.", "The magnetic orders were compared without spin–orbit coupling, which is strong on Ru, and can change which is lowest.", "r²SCAN can give a metal moments that are too large, or that the real one lacks, and can choose the wrong order."], "caution": "Some of these results are doubtful; see the notes after them.", "values": {"sites": {"Fe1": {"Vzz_1e21_V_per_m2": 2.38, "asymmetry": 0.88}, "Fe2": {"Vzz_1e21_V_per_m2": -1.09, "asymmetry": 0.9}, "Fe3": {"Vzz_1e21_V_per_m2": -1.2, "asymmetry": 0.61}, "Ru": {"Vzz_1e21_V_per_m2": 2.21, "asymmetry": 0.77, "isotope": "101Ru", "quadrupole_coupling_size_MHz": 24.5, "highest_NQR_line_MHz": 6.75}, "Ir1": {"Vzz_1e21_V_per_m2": 6.95, "asymmetry": 0.6, "Vzz_axis": "along b", "isotope": "191Ir", "quadrupole_coupling_size_MHz": 137, "highest_NQR_line_MHz": 72.5}, "Ir2": {"Vzz_1e21_V_per_m2": 8.68, "asymmetry": 0.25, "Vzz_axis": "along b", "isotope": "191Ir", "quadrupole_coupling_size_MHz": 171, "highest_NQR_line_MHz": 86.5}}}, "structure": {"cell": {"a": 3.882, "b": 7.109, "c": 11.67}, "sites": [["Fe", "2a", 0, 0, 0], ["Fe", "4i", 0, 0, 0.3401], ["Fe", "4j", 0.5, 0, 0.1694], ["Ru", "2d", 0.5, 0, 0.5], ["Ir", "4h", 0, 0.2568, 0.5], ["Ir", "8l", 0, 0.2464, 0.1672]], "relaxed_in": "r²SCAN", "starting_structure": "a calculated one from the Alexandria database"}, "ground_state": {"method": "r²SCAN", "program": "dft", "energy_above_hull_meV_per_atom": 57, "magnetic_order": "ferrimagnetic", "kind_of_order_is_decided_in_this_method": false}, "notes_on_the_results": {"notes": ["By Löwdin's projections in the DFT code, Ir1's d orbitals hold 8.02 electrons, and dxy + dx²−y² − (dxz + dyz)/2 − dz² is −0.06, with z along the axis of Vzz; Ir2's d orbitals hold 8.05 electrons, and dxy + dx²−y² − (dxz + dyz)/2 − dz² is −0.10, with z along the axis of Vzz. These counts move charge from anions to cations, so they compare only between sites with like neighbours, and to about 0.03 electron. A positive imbalance makes Vzz more positive, but uneven p orbitals, which aren't counted, often outweigh it.", "The gradient at Ir1 and Ir2 is less sure than the known error says.", "At Fe1, Fe2, Fe3 and Ru, a coarser mesh of k-points may change the gradient by up to a quarter, or by 0.04 × 10²¹ V/m² where it is small.", "Where the asymmetry is near 1, Vzz's sign and axis say little.", "The remaining notes are on the crystal's structure and ground state.", "The magnetic order is undecided, since the lowest states are too close to rank with confidence."]}, "run_times": {"this_property": ["r²SCAN single point with electric field gradients (12 atoms, 1,152 k-points, spin-polarised): 66 s on 16 vCPUs (Intel Xeon).", "r²SCAN single point with electric field gradients on a coarser k-mesh as a check (12 atoms, 540 k-points, spin-polarised): 3.2 min on 4 vCPUs (Intel Xeon).", "r²SCAN single point (12 atoms, 640 k-points, spin-polarised): 56 s on 16 vCPUs (Intel Xeon).", "Together these used 45 vCPU-minutes."]}}